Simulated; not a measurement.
{"formula": "Mg3CrBr8", "space_group": "C2/m", "property": "orbital make-up of the electronic states", "method": {"name": "r²SCAN+U+rVV10 (U = 1 eV on Cr), with Löwdin's projections of the states", "program": "our DFT code", "known_error": "In our tests on eleven compounds of Cr to Ni, VASP's U, which acts on other orbitals than our DFT code's, gave the d states 1 to 9 points more of the valence edge, in one made the lowest empty state another band's, and moved the d states' centre up by up to 0.4 eV and the anion's p down by up to 0.6 in the five where those were compared, while another choice of orbitals often changes a share by 10 to 60% of itself."}, "notes": ["Our DFT code projects the states on free atoms' orbitals, made orthogonal by Löwdin's method, and our own script averages over energy, so counts and shares are approximate.", "A shell's centre is the mean energy of the middle 80% of its filled states, over all its element's atoms, and its marks are the means around their 10% and 90% points. Its count includes its share of the bonds, so a formally empty shell has one too.", "Energies are from the valence-band top, and states are counted down to −17 eV. A shell may have gaps between its marks, so its centre is a mean and needn't be a level. Weight in a distant band can pull a mark far out, and the centre too.", "The U lowers the filled states of the shell that it acts on and raises the empty ones, so these figures depend on its size.", "The shares of the highest filled and the lowest empty state are means over any states that are degenerate with them. Those within 0.3 eV can differ, since a flatter band nearby can outweigh that state.", "The rest of the states lies in shells that aren't named, such as most elements' outer s, or in no orbital, as between the atoms. Most metals' empty p shells aren't projected on, so their neighbours' counts and shares take in part of that weight.", "These states are calculated without spin–orbit coupling, which would split Br 4p.", "The remaining notes are on the crystal's structure and ground state.", "In our tests on five chlorides and bromides, the gap in r²SCAN with a U was up to 1.5 eV too narrow.", "r²SCAN+U+rVV10 can choose the wrong magnetic order, or give one to a crystal that really has none."], "caution": "The crystal's structure or ground state is in some doubt; see the notes after the results.", "structure": {"cell": {"a": 13.134, "b": 7.727, "c": 7.71, "beta": 125.71}, "sites": [["Mg", "2a", 0, 0, 0], ["Mg", "4e", 0.25, 0.25, 0], ["Cr", "2b", 0, 0.5, 0], ["Br", "4i", 0.2499, 0, 0.2395], ["Br", "4i", 0.2606, 0, 0.7653], ["Br", "8j", 0.0028, 0.2445, 0.7582]], "relaxed_in": "r²SCAN+U+rVV10 (U = 1 eV on Cr)", "starting_structure": "a calculated one from the Alexandria database"}, "values": {"filled_shells": {"Cr 3d": {"electrons_per_atom": 4.6, "centre_eV": -2.15, "lower_mark_eV": -4.4, "upper_mark_eV": -0.4}, "Br 4p": {"electrons_per_atom": 5.6, "centre_eV": -3.43, "lower_mark_eV": -5.0, "upper_mark_eV": -2.3}}, "shares_within_0.3_eV_of_the_valence_band_top_percent": {"Cr 3d": 59, "Br 4p": 38, "the rest": 3}, "shares_within_0.3_eV_of_the_conduction_band_bottom_percent": {"Cr 3d": 69, "Br 4p": 26, "the rest": 5}, "shares_of_the_highest_filled_state_percent": {"Cr 3d": 59, "Br 4p": 38, "the rest": 3}, "shares_of_the_lowest_empty_state_percent": {"Cr 3d": 72, "Br 4p": 23, "the rest": 5}}, "ground_state": {"method": "r²SCAN+U+rVV10", "program": "our DFT code", "energy_above_hull_meV_per_atom": 10, "magnetic_order": "antiferromagnetic", "kind_of_order_is_decided_in_this_method": false}, "notes_on_the_results": {"notes": ["The remaining notes are on the crystal's structure and ground state.", "The magnetic order is undecided, since the lowest states are too close to rank with confidence.", "The gap depends on the order: in r²SCAN+U+rVV10 and on the same k-points, another state, with a net moment of 4.0 μB per formula unit, has a gap that is 0.42 eV narrower.", "The electrons with a U may settle in several states, and this is the lowest that a search found in this cell."]}, "run_times": {"this_property": ["Our DFT code, r²SCAN+U+rVV10 single point with density of states (24 atoms, 48 k-points, 320-point k-mesh for the density of states, spin-polarised): 3.9 min on 16 vCPUs (Intel Xeon)."]}}